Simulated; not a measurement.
{"formula": "Li8TcO6", "space_group": "R-3", "property": "band gap", "method": {"name": "HSE06, without phonons or spin–orbit coupling", "program": "dft", "known_error": "In our one test on a magnet of a 4d or 5d metal HSE06's gap was about 2 eV wider than the measured one, and in 44 magnetic insulators of 3d metals it missed by 0.7 eV on average."}, "notes": ["Whether the gap is direct is judged in the zone of the magnetic cell, which is twice as large as the crystal's primitive cell and folds its bands.", "Excitations within a partly filled d shell can absorb light far below this gap.", "The remaining notes are on the crystal's structure and ground state.", "r²SCAN can choose the wrong magnetic order, or give one to a crystal that really has none."], "values": {"band_gap_eV": 3.51, "gap_type": "indirect, but nearly direct", "least_direct_gap_eV": 3.52}, "structure": {"cell": {"a": 5.38, "c": 15.055}, "sites": [["Li", "6c", 0, 0, 0.3417], ["Li", "18f", 0.0164, 0.3697, 0.881], ["Tc", "3a", 0, 0, 0], ["O", "18f", 0.0105, 0.3143, 0.0799]], "relaxed_in": "r²SCAN", "starting_structure": "a calculated one from the Open Quantum Materials Database"}, "ground_state": {"method": "r²SCAN", "program": "dft", "energy_above_hull_meV_per_atom": 0, "band_gap_eV": 2.15, "magnetic_order": "antiferromagnetic"}, "run_times": {"this_property": ["HSE06 single point with band energies (30 atoms, 36 k-points, bands at 9 k-points, spin-polarised): 93 s on 16 vCPUs (Intel Xeon)."]}}